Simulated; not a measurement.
{"formula": "LaGa6", "space_group": "P4/nbm", "property": "Raman spectrum", "method": {"name": "harmonic modes at Γ, from force constants by perturbation theory in r²SCAN", "program": "The DFT code, with our own scripts for the modes and their symmetries", "known_error": "In our tests on 8 metals, half of 23 measured Raman lines were met within 2.1%, but three were 13 to 15% off; none of those crystals had an imaginary mode at Γ."}, "notes": ["The lines' areas aren't calculated.", "A negative frequency is an imaginary one.", "The k-points can move a metal's low modes far: in our tests a denser mesh raised one by half in one metal, and made a large imaginary one real in another.", "The remaining notes are on the crystal's structure and ground state.", "A real form can lie above another if it is made at high pressure or temperature. DFT can also misrank two forms, as r²SCAN puts rutile above anatase, and hcp Co above bcc."], "caution": "Some of these results are doubtful; see the notes after them.", "values": {"lines_allowed_by_symmetry": 13, "strongest_line_cm-1": null, "strongest_line_percent_of_area": null, "strongest_line_efficiency_1e-9_per_cm_per_sr": null, "total_efficiency_1e-9_per_cm_per_sr": null, "lines": [{"frequency_cm-1": -60, "symmetry": "Eg", "kinetic_energy_and_motion": "Ga 100%"}, {"frequency_cm-1": -16, "symmetry": "B2g", "kinetic_energy_and_motion": "Ga 99%"}, {"frequency_cm-1": 16, "symmetry": "A1g", "kinetic_energy_and_motion": "Ga 100%"}, {"frequency_cm-1": 70, "symmetry": "Eg", "kinetic_energy_and_motion": "Ga 100%"}, {"frequency_cm-1": 106, "symmetry": "Eg", "kinetic_energy_and_motion": "La 80%, Ga 20%"}, {"frequency_cm-1": 112, "symmetry": "B2g", "kinetic_energy_and_motion": "La 98%"}, {"frequency_cm-1": 134, "symmetry": "B1g", "kinetic_energy_and_motion": "Ga 100%"}, {"frequency_cm-1": 160, "symmetry": "Eg", "kinetic_energy_and_motion": "Ga 81%, La 19%"}, {"frequency_cm-1": 206, "symmetry": "Eg", "kinetic_energy_and_motion": "Ga 100%"}, {"frequency_cm-1": 220, "symmetry": "A1g", "kinetic_energy_and_motion": "Ga 100%"}, {"frequency_cm-1": 245, "symmetry": "B2g", "kinetic_energy_and_motion": "Ga 100%"}, {"frequency_cm-1": 252, "symmetry": "Eg", "kinetic_energy_and_motion": "Ga 99%"}, {"frequency_cm-1": 271, "symmetry": "A1g", "kinetic_energy_and_motion": "Ga 100%"}], "optical_modes_by_where_symmetry_allows_them": {"Raman": "3A1g + B1g + 3B2g + 6Eg", "infrared": "3A2u + 5Eu", "neither Raman nor infrared": "2A1u + 2A2g + 2B1u + B2u"}}, "structure": {"origin_choice": 2, "cell": {"a": 6.084, "c": 7.687}, "sites": [["La", "2c", 0.75, 0.25, 0], ["Ga", "4g", 0.25, 0.25, 0.161], ["Ga", "8m", 0.0186, 0.9814, 0.3422]], "relaxed_in": "r²SCAN", "starting_structure": "a calculated one from the Materials Project"}, "ground_state": {"method": "r²SCAN", "program": "dft", "energy_above_hull_meV_per_atom": 15, "magnetic_order": "none"}, "notes_on_the_results": {"notes": ["In r²SCAN the crystal has no gap, so any laser would be in resonance.", "An imaginary frequency means that in r²SCAN the crystal would distort along that vibration. Moving the atoms along the vibration at 60i cm⁻¹ would lower the space group to P2/c or C2/m, or further, depending on how its components are combined.", "An imaginary mode, Eu at 27i cm⁻¹, isn't Raman-active, and so isn't among the lines.", "Its harmonic spectrum, by frozen waves, has a mode of 60i cm⁻¹ at Γ, so the crystal may distort at 0 K, and all of this is for the undistorted structure.", "The remaining notes are on the crystal's structure and ground state.", "The crystal lies 15 meV per atom above another structure of this formula, one from our own calculations in space group C2/m."]}, "run_times": {"this_property": ["r²SCAN DFPT Γ-point phonons with their ground state (14 atoms, 320 k-points): 15 min on 16 vCPUs (AMD EPYC)."]}}